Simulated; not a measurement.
{"formula": "Ag2GaAl3", "space_group": "P6_3/mmc", "property": "Bader charges", "method": {"name": "r²SCAN, with Bader's analysis of the density", "program": "our DFT code", "known_error": "In our tests on over 100 crystals, our DFT code's and VASP's mean charges of an element differed by 0.01 e in the median, and by about 0.3 e at most, in perchlorates, where our DFT code's match a calculation with all the electrons."}, "notes": ["A Bader charge is not an oxidation state: in a salt it's usually smaller, and in an alloy it also counts how the atoms share the space.", "Our own script averages the atoms' charges, and gives any maximum of the density on a bond between two like atoms of a non-metal or metalloid to those atoms.", "Electrons between the atoms, as in an electride, count as an atom's unless the density has a maximum there."], "structure": {"cell": {"a": 2.96, "c": 26.093}, "sites": [["Ag", "4f", "1/3", "2/3", 0.0838], ["Ga", "2b", 0, 0, 0.25], ["Al", "2a", 0, 0, 0], ["Al", "4f", "1/3", "2/3", 0.6671]], "relaxed_in": "r²SCAN", "starting_structure": "a calculated one from the Alexandria database"}, "values": {"mean_charges_e": {"Ag": -0.82, "Ga": -0.8, "Al": 0.81}, "mean_basin_volumes_Å3": {"Ag": 20.4, "Ga": 20.1, "Al": 12.7}}, "ground_state": {"method": "r²SCAN", "program": "our DFT code", "energy_above_hull_meV_per_atom": 47, "magnetic_order": "none"}, "run_times": {"this_property": ["Our DFT code, r²SCAN single point with Bader charges (12 atoms, 578 k-points): 36 s on 4 vCPUs (AMD EPYC)."]}}